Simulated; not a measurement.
{"formula": "La6CoRu2", "space_group": "P2_1/c", "property": "Bader charges", "method": {"name": "r²SCAN, with Bader's analysis of the density", "program": "our DFT code", "known_error": "In our tests on over 100 crystals, our DFT code's and VASP's mean charges of an element differed by 0.01 e in the median, and by about 0.3 e at most, in perchlorates, where our DFT code's match a calculation with all the electrons."}, "notes": ["A Bader charge is not an oxidation state: in a salt it's usually smaller, and in an alloy it also counts how the atoms share the space.", "Our own script averages the atoms' charges, and gives any maximum of the density on a bond between two like atoms of a non-metal or metalloid to those atoms.", "Electrons between the atoms, as in an electride, count as an atom's unless the density has a maximum there.", "The remaining notes are on the crystal's structure and ground state.", "r²SCAN puts the magnetic metals Cr, Fe and Co too low in energy beside many of their compounds, so one that has been made can seem unstable, most of all where that element is among its competing phases."], "caution": "The crystal's structure or ground state is in some doubt; see the notes after the results.", "values": {"mean_charges_e": {"La": 0.87, "Co": -1.48, "Ru": -1.87}, "mean_basin_volumes_Å3": {"La": 29.3, "Co": 23.7, "Ru": 32.5}}, "structure": {"cell": {"a": 6.843, "b": 7.462, "c": 12.371, "beta": 123.16}, "sites": [["La", "4e", 0.0761, 0.0711, 0.2525], ["La", "4e", 0.2434, 0.679, 0.0743], ["La", "4e", 0.3892, 0.1632, 0.0749], ["Co", "2a", 0, 0, 0], ["Ru", "4e", 0.2371, 0.0853, 0.7258]], "relaxed_in": "r²SCAN", "starting_structure": "a calculated one from the Alexandria database"}, "ground_state": {"method": "r²SCAN", "program": "our DFT code", "energy_above_hull_meV_per_atom": 78, "magnetic_order": "none"}, "notes_on_the_results": {"notes": ["The remaining notes are on the crystal's structure and ground state.", "The crystal's relaxation moved far from the starting structure."]}, "run_times": {"this_property": ["Our DFT code, r²SCAN single point with Bader charges (18 atoms, 180 k-points): 63 s on 16 vCPUs (Intel Xeon)."]}}